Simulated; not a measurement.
{"formula": "MgB2C2", "space_group": "Cmce", "property": "band gap", "method": {"name": "HSE06, without phonons or spin–orbit coupling, but for the values that name the coupling", "program": "dft", "known_error": "In our tests on 150 semiconductors to which it gave 1 to 4 eV, HSE06 missed the measured gap by 0.3 eV on average, and was up to about 1 eV too narrow in ionic ones."}, "notes": ["HSE06's band edges were sought on its k-mesh, at points where the ground state's bands lie at or near their edges, and where its own levels pointed to a narrower gap. So a place that symmetry doesn't fix is usually taken from those bands, and is only rough.", "Coordinates of k are in the reciprocal axes of the conventional cell."], "structure": {"cell": {"a": 10.881, "b": 9.429, "c": 7.413}, "sites": [["Mg", "8d", 0.1522, 0, 0], ["Mg", "8f", 0, 0.2211, 0.4893], ["B", "8e", 0.25, 0.0942, 0.25], ["B", "8f", 0, 0.0883, 0.2242], ["B", "16g", 0.1278, 0.1592, 0.7448], ["C", "8e", 0.25, 0.4268, 0.25], ["C", "8f", 0, 0.0795, 0.7697], ["C", "16g", 0.1245, 0.1746, 0.2237]], "relaxed_in": "r²SCAN", "starting_structure": "a calculated one from the Materials Project"}, "values": {"band_gap_eV": 1.89, "gap_type": "indirect", "valence_top_at": "near k = (0.75, 0.25, 0.17)", "conduction_bottom_at": "zone-boundary point k = (1, 0, 0)", "least_direct_gap_eV": 2.0, "least_direct_gap_at": "zone-boundary point k = (1, 0, 0)", "band_gap_with_spin_orbit_eV": 1.89}, "ground_state": {"method": "r²SCAN", "program": "dft", "energy_above_hull_meV_per_atom": 0, "band_gap_eV": 1.3, "magnetic_order": "none"}, "notes_on_the_results": {"notes": ["At their nearest, the two edges' k-points lie 0.26 Å⁻¹ apart.", "Spin–orbit coupling doesn't change the gap in r²SCAN on this structure, and so is taken not to change HSE06's."]}, "run_times": {"this_property": ["HSE06 single point with band energies (40 atoms, 48 k-points, bands at 3 k-points): 3.2 min on 16 vCPUs (AMD EPYC).", "r²SCAN+SOC single point with band energies (40 atoms, 32 k-points, with a search for the band edges over many further k-points): 8.2 min on 16 vCPUs (AMD EPYC).", "Together these used 3.0 vCPU-hours.", "Of these, the runs added for a study of the band edges with spin–orbit coupling (methods run: r²SCAN+SOC) used 2.2 vCPU-hours.", "A calculation may also rest on runs that weren't added for it."]}}